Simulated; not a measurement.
{"formula": "Y4GeSe3", "space_group": "I4/mmm", "property": "optical response and colour of a metal", "method": {"name": "r²SCAN", "program": "dft", "known_error": "In our tests on 21 metals, its reflectance near 633 nm missed the measured one by 4 percentage points in the median, but by 19 to 28 in copper, TiN and AuAl₂, and in an earlier test by 38 in VN."}, "notes": ["The spectrum is that of independent particles, without local fields or spin–orbit coupling. The free electrons' damping isn't calculated, but taken as 0.1 eV. The transitions between bands are smeared by 0.1 eV, and their lifetimes, which would smooth peaks and dips, are left out.", "A reflectance is a flat surface's at normal incidence, and the colour is that of its mirror reflection in daylight. They and ε are means over polarisations. The film is free-standing and has that mean ε, and the sunlight is AM1.5G. The sphere is far smaller than the wavelength, and a value for a range is a mean over photon energy. The dip is the lowest clear local minimum from 390 to 750 nm, and its place is only rough.", "The lowest plasmon is taken as the first energy at which ε₁ rises through zero with an ε₂ under 2, or under 5 if that zero is sharp. The strongest peak of energy loss can lie far higher. Over 8 eV ε₁ often grazes zero, so the plasmon can be many eV wide, and another zero could have counted. Its energy hasn't been tested against measurement."], "structure": {"cell": {"a": 5.786, "c": 11.654}, "sites": [["Y", "4c", 0, 0.5, 0], ["Y", "4e", 0, 0, 0.2416], ["Ge", "2a", 0, 0, 0], ["Se", "2b", 0, 0, 0.5], ["Se", "4d", 0, 0.5, 0.25]], "relaxed_in": "r²SCAN", "starting_structure": "a calculated one from the Alexandria database"}, "values": {"unscreened_plasma_energy_of_free_electrons_eV": 4.43, "least_unscreened_plasma_energy_over_polarisations_eV": 3.88, "polarisation_of_plasmon_and_onset": "across c", "lowest_plasmon_eV": 16.61, "interband_onset_eV": null, "reflectance_percent": {"450 nm": 29, "550 nm": 29, "633 nm": 25, "650 nm": 24}, "permittivity_at_633_nm": {"ε1": 4.3, "ε2": 5.3}, "dip_in_reflectance": {"wavelength_nm": 730, "reflectance_percent": 22}, "interband_ε2": {"0.5 eV": 16, "0.75 eV": 8.2, "1 eV": 3.8, "1.25 eV": 2.3, "1.5 eV": 3.3, "2 eV": 5.4, "3 eV": 6.7, "5 eV": 7.0}, "colour_CIELAB": {"L*": 60, "a*": -1, "b*": -1, "C*": 2}, "sunlight_absorbed_by_an_opaque_piece_percent": 56, "daylight_through_a_10_nm_film_percent": 54, "width_of_hyperbolic_range_eV": 0.0, "absorption_of_a_small_sphere_in_water_um2_per_um3": {"400 to 700 nm": 17, "700 to 1350 nm": 19}, "mean_interband_ε2_from_800_to_2500_nm": 5.4}, "ground_state": {"method": "r²SCAN", "program": "dft", "energy_above_hull_meV_per_atom": 0, "magnetic_order": "none"}, "notes_on_the_results": {"notes": ["The free electrons' plasma energy is 4.43 eV (4.7 across c and 3.9 along c). The plasmon is given for light polarised across c, where the crystal conducts best. That polarisation's ε₁ first rises through zero at 1.49 eV, but with an ε₂ of 4.1 that is too damped to count as a plasmon. With such a loss a zero counts only if its width is under a fifth of its energy, and this one's width is 0.65 eV. The lowest zero that is sharp, or has little loss, is the plasmon at 16.61 eV.", "Up to 8 eV, the mean ε₂ of the transitions between bands has local peaks of 6.8 at 2.9 eV and 8.3 at 5.4 eV. For light polarised across c, the ε₂ of the transitions between bands is already over 1 at 0.3 eV, the lowest energy that is looked at, so no onset is given. A clear window, in which it stays under 1 just above the plasmon, is looked for only where the plasmon lies under 5 eV.", "At 633 nm, depending on the polarisation, it reflects 27% across c and 22% along c, a contrast of 4 points by the unrounded values.", "Between 0.5 and 5 eV, a small sphere of it in water absorbs with its most prominent peak at 1.31 eV, where its cross-section for each volume is 44 μm² per μm³ and ε is −3.6 + 2.8i for the polarisation that absorbs most. The sphere's plasmon needs ε₁ near −3.5 and a small ε₂.", "From 7.23 eV to 7.33 eV, ε₁ is negative for one polarisation and positive for another, and that is the widest of several such stretches. But to count as hyperbolic it has to be larger in size than ε₂ in both, and no such range is 0.05 eV wide. Within that stretch it comes nearest at 7.26 eV, where ε is 0.16 + 6.5i across c and −0.17 + 7.4i along c."]}, "run_times": {"this_property": ["r²SCAN single point with independent-particle optics (8 atoms, 392 k-points, 75 empty bands): 20 min on 4 vCPUs (AMD EPYC)."]}}